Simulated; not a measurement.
{"formula": "Er3Fe4Ge4", "space_group": "Immm", "property": "orbital make-up of the electronic states", "method": {"name": "r²SCAN, with Löwdin's projections of the states", "program": "our DFT code", "known_error": "In our tests on 61 crystals, our DFT code and VASP agreed within 0.05 eV on a centre and 1 point on a share nine times in ten, but another choice of orbitals often changes a share by 10 to 60% of itself, and typically moves a centre by 0.1 eV, or by 0.3 for an early metal's d and 0.7 for a metal's p."}, "notes": ["Our DFT code projects the states on free atoms' orbitals, made orthogonal by Löwdin's method, and our own script averages over energy, so counts and shares are approximate.", "A shell's centre is the mean energy of the middle 80% of its filled states, over all its element's atoms, and its marks are the means around their 10% and 90% points. Its count includes its share of the bonds, so a formally empty shell has one too.", "Energies are from the Fermi level, and states are counted down to −12 eV, or −17 for Er 5d, Ge 4s and Ge 4p. A shell may have gaps between its marks, so its centre is a mean and needn't be a level. Weight in a distant band can pull a mark far out, and the centre too.", "Densities of states are of both spins, and are converged to about 5%, except beside narrow peaks and in dips. Those at the Fermi level are averaged over about 0.1 eV, so beside a steep edge they take in its tail.", "The rest of the states lies in shells that aren't named, such as most elements' outer s, or in no orbital, as between the atoms. Most metals' empty p shells aren't projected on, so their neighbours' counts and shares take in part of that weight.", "The d shell of Er is wide enough to take in part of the neighbours' states, so its weight in the filled states and at the Fermi level can be too high.", "The remaining notes are on the crystal's structure and ground state.", "Er is calculated as trivalent, with its 4f electrons held in the core, so their moment and levels are left out. Its PAW file is pslibrary's, regenerated with an added f projector that was set by agreement with VASP.", "r²SCAN puts the magnetic metals Cr, Fe and Co too low in energy beside many of their compounds, so one that has been made can seem unstable, most of all where that element is among its competing phases.", "r²SCAN can give a metal moments that are too large, or that the real one lacks, and can choose the wrong order."], "structure": {"cell": {"a": 4.156, "b": 6.781, "c": 13.47}, "sites": [["Er", "2a", 0, 0, 0], ["Er", "4j", 0.5, 0, 0.3723], ["Fe", "8l", 0, 0.322, 0.3276], ["Ge", "4h", 0, 0.1949, 0.5], ["Ge", "4i", 0, 0, 0.2223]], "relaxed_in": "r²SCAN", "starting_structure": "a calculated one from the Materials Project"}, "values": {"filled_shells": {"Er 5d": {"electrons_per_atom": 2.3, "centre_eV": -2.8, "lower_mark_eV": -8.1, "upper_mark_eV": -0.5}, "Fe 3d": {"electrons_per_atom": 6.7, "centre_eV": -2.64, "lower_mark_eV": -4.3, "upper_mark_eV": -0.8}, "Ge 4s": {"electrons_per_atom": 1.4, "centre_eV": -9.2, "lower_mark_eV": -10.4, "upper_mark_eV": -5.6}, "Ge 4p": {"electrons_per_atom": 3.2, "centre_eV": -3.12, "lower_mark_eV": -5.4, "upper_mark_eV": -1.1}}, "states_at_the_fermi_level_per_eV_per_atom": 0.54, "mean_states_per_eV_per_atom_in_ranges_from_the_fermi_level": {"−1.5 to 0 eV": 0.71, "−0.3 to 0 eV": 0.5, "0 to 0.3 eV": 0.51, "0 to 1.5 eV": 0.65}, "shares_at_the_fermi_level_percent": {"Fe 3d": 60, "Er 5d": 24, "Ge 4p": 9, "Ge 4s": 1, "the rest": 7}, "states_at_the_fermi_level_per_eV_per_atom_of_its_element": {"Er 5d": 0.47, "Fe 3d": 0.88, "Ge 4s": 0.011, "Ge 4p": 0.14}}, "ground_state": {"method": "r²SCAN", "program": "our DFT code", "energy_above_hull_meV_per_atom": 32, "magnetic_order_without_4f_moments": "antiferromagnetic"}, "notes_on_the_results": {"notes": ["Within 1.5 eV of the Fermi level the density of states, per eV and atom and averaged over about 0.1 eV, is highest (1.08) at −1.05 eV. Within 1.5 eV of the Fermi level it is lowest (0.46) at −0.65 eV."]}, "run_times": {"this_property": ["Our DFT code, r²SCAN single point with density of states (22 atoms, 180 k-points, 1,210-point k-mesh for the density of states, spin-polarised): 4.0 min on 16 vCPUs (AMD EPYC)."]}}